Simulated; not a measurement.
{"property": "hyperfine couplings of a paramagnetic defect, as ESR and ENDOR would see them", "host": "silicon", "formula": "Si", "defect": "Al on a site of Si next to Se on a site of Si", "symbol": "Al_Si–Se_Si", "charge": 0, "spin_S": "1/2", "method": "Every coupling is calculated by DFT, and not measured, in the plane-wave PAW program VASP 6.6.1 (a patched build), with the tensors as in Szász, Hornos, Marsman and Gali (Phys. Rev. B 88, 075202). Each is under its method's name: the screened hybrid HSE06; DD-PBE0, an unscreened hybrid with a share of 1/ε∞ = 0.089 of exact exchange (with ε∞ from HSE06 in our DFT code); the meta-GGA r²SCAN; or the GGA PBEsol. With less exact exchange a trapped carrier tends to spread further. The cell has 216 sites, on r²SCAN's lattice from our DFT code, with the Γ point alone, a cutoff of 280 eV and the PAW files Al_GW, Se_GW and Si_GW. The starting structure and the spin came from an earlier search over sites, shapes and spins, in r²SCAN and HSE06 in our DFT code. HSE06 relaxed it at that spin, aiming at forces under 0.05 eV/Å. Each method was then made self-consistent at that one structure and spin, from HSE06's orbitals. To show the one k-point's error, which is probably smaller in the hybrids, PBEsol was also run on a 2×2×2 Monkhorst–Pack mesh. It leaves out the frozen core's polarisation at Al, Se and Si. The calculation is scalar-relativistic, with no spin–orbit coupling, and so has no g shift and no orbital term. It has no vibrations either. Nuclear spins, moments and abundances are from EasySpin's table, after Stone (IAEA INDC(NDS)-0658 and 0650).", "lab_check": "For nuclei other than transition-metal guests' own, the method passed its check against 73 measured couplings of 45 centres: HSE06's median error in a coupling's size was 7%, with 65 within 30%. DD-PBE0's was 7%, r²SCAN's 10% and PBEsol's 19%. HSE06's median error in 16 measured quadrupole couplings' sizes was 8%, and 58 of 71 centres had the point group of their source's model. Signs weren't checked, and many of the measured values were read from abstracts or from others' tables. Another 8 measured centres have no finished calculation.", "known_error": "In tests in HSE06 on a few centres, the largest coupling of the atom with the most spin changed by up to 7% in a cell twice as large (5 centres, in SiC, AlN, Si₃N₄ and HfO₂), by up to 3% with a higher cutoff and finer grids (9 centres), and by under 1% when relaxed further (10). In the first two of those tests, weaker couplings changed by up to 11% and 6%. All of those were at the Γ point. For five more centres in smaller cells of InGaZnO₄, In₂O₃ and ZnO, three of them at a mean-value point, the higher cutoff and finer grids changed none by over 4%. In narrower gaps the spin reaches further, and the errors are larger: for Se⁺ in Si, in PBEsol, 512 sites on a mesh changed the nearest Si's coupling by about 20%, and a weaker one by over a factor of two. Each PAW file was tested on a few small radicals or free ions, against all-electron X2C in PySCF in the same functional, with the coupling's operator by our own code. Each isotope below has VASP's error in a for the worst test with s-like spin, and for the worst with pure p or d spin, whose a comes from polarisation alone, where there was such a test. Those errors are percentages of the all-electron HSE06 value, and a positive one lies on the side away from zero. With p or d spin, much of r²SCAN's and PBEsol's difference from HSE06 in a is this error in the core's treatment, so b and the atoms' spins compare the functionals more fairly. The field gradients weren't tested in that way. Quadrupole couplings of B, Zn, Ga, Ge and In may be somewhat off. Searching 61 defects again, with three times the random moves, found a lower state at 7 of their 183 stable charges (4%).", "definitions": "Couplings are for H = S·A·I, with the state's whole spin S, and include the sign of the isotope's magnetic moment. The isotropic part a is the contact term. The axial part b is half of the dipolar principal value of largest size, so an axial tensor has a + 2b along its axis and a − b across it. At g = 2, 28.0 MHz splits a line by 1 mT. Vzz is the electric field gradient's principal value of largest size, and η is |Vxx − Vyy|/|Vzz|. In the methods other than HSE06, b and Vzz are from the principal values whose axes lie nearest to HSE06's. An atom's spin is the net spin, in electrons, of all the space that is nearer to it than to any other atom, so a vacancy's is shared among its neighbours. The parts by angular momentum are those within its PAW sphere, which misses much of a diffuse orbital and can take in some of a neighbour's. Places are in Å from the defect's middle. They and the axes are in the Cartesian frame of the primitive cell below. A small v is a vacancy.", "notes": ["In HSE06 20% of the net spin lies on the half of the cell's atoms that are furthest from the defect and from its main spins, so its couplings probably depend on the cell's size.", "The quadrupole coupling of Al may be somewhat too small, through its PAW file."], "structure_in_HSE06": {"in_words": "One Se lies on a 4-fold site of Si, with 3 Si at 2.50 to 2.51 Å and 1 Al at 2.55 Å. One Al lies on a 4-fold site of Si, with 3 Si at 2.41 Å and 1 Se at 2.55 Å. Those two atoms are 2.55 Å apart.", "atoms_as_element_x_y_z_spin": ["Se 0.74 0.74 -0.74 0.04", "Al -0.74 -0.74 0.74 0.02", "Si -2.09 -2.09 -0.72 0.00", "Si 0.72 -2.09 2.09 0.00", "Si -2.09 0.72 2.09 0.00", "Si 2.12 -0.82 -2.12 0.12", "Si -0.82 2.12 -2.12 0.12", "Si 2.12 2.12 0.82 0.12"]}, "spin_on_all_atoms_by_element": {"HSE06": {"Al": 0.02, "Se": 0.04, "Si": 0.94}, "DD-PBE0": {"Al": 0.02, "Se": 0.04, "Si": 0.94}, "r²SCAN": {"Al": 0.02, "Se": 0.03, "Si": 0.95}, "PBEsol": {"Al": 0.02, "Se": 0.04, "Si": 0.94}, "PBEsol on the mesh": {"Al": 0.02, "Se": 0.04, "Si": 0.93}}, "isotopes": {"⁷⁷Se": {"I": "1/2", "γ/2π_MHz/T": 8.157, "natural_abundance_percent": 7.63, "tests_on_radicals": {"with s-like spin": {"all_electron_a_in_HSE06_MHz": 1098, "VASP's_error_percent": {"HSE06": 2, "r²SCAN": -3, "PBEsol": 5}}, "with pure p spin": {"all_electron_a_in_HSE06_MHz": -26.3, "VASP's_error_percent": {"HSE06": 36, "r²SCAN": 220, "PBEsol": -86}}, "VASP's_error_in_b_in_HSE06_percent": 2}}, "²⁷Al": {"I": "5/2", "γ/2π_MHz/T": 11.103, "Q_barn": 0.1466, "natural_abundance_percent": 100.0, "tests_on_radicals": {"with s-like spin": {"all_electron_a_in_HSE06_MHz": 640, "VASP's_error_percent": {"HSE06": -1, "r²SCAN": -5, "PBEsol": 0}}, "with pure p spin": {"all_electron_a_in_HSE06_MHz": -118, "VASP's_error_percent": {"HSE06": 4, "r²SCAN": 11, "PBEsol": -4}}, "VASP's_error_in_b_in_HSE06_percent": 0}}, "²⁹Si": {"I": "1/2", "γ/2π_MHz/T": -8.465, "natural_abundance_percent": 4.6832, "tests_on_radicals": {"with s-like spin": {"all_electron_a_in_HSE06_MHz": -416, "VASP's_error_percent": {"HSE06": 1, "r²SCAN": -5, "PBEsol": 2}}, "with pure p spin": {"all_electron_a_in_HSE06_MHz": -145, "VASP's_error_percent": {"HSE06": 3, "r²SCAN": -15, "PBEsol": 8}}, "VASP's_error_in_b_in_HSE06_percent": -1}}}, "about_the_shells": "No symmetry was imposed on the runs. The approximate point group has those of the crystal's operations that keep the nearby atoms within 0.07 Å (0.2 Å in a flexible network, if its bonds match), and the main spins and their couplings within 15%, in HSE06 or on a mesh if one was run. Spins and tensors are averaged over it, since the supercell and its k-point often have less symmetry than the defect. Where they split like nuclei by more than that, the group found is too low. A shell is the nuclei of one element that lie about as far from the defect's middle and whose principal values match within about 5% of the largest, by symmetry or by chance. Its values are their mean, and its place, neighbours and axis are those of one of them. Only the defect's own atoms, those with the most spin and the most strongly coupled are given, and none that lies nearly as close to the defect's image in the next cell. The values are for one frozen structure, whose spin can be gathered on fewer atoms than ESR finds. A real centre that hops or tunnels between like distortions shows their average, and one on another of the host's sites may differ.", "approximate_point_group": "C3v", "shells": [{"nucleus": "⁷⁷Se", "count": 1, "role": "the defect's own", "place_Å": "0.74 0.74 -0.74", "from_the_nearest_atom_with_the_most_spin_Å": 2.5, "neighbours": "3 Si at 2.50 to 2.51 Å and 1 Al at 2.55 Å", "spin_on_each_atom": {"HSE06": 0.037, "DD-PBE0": 0.039, "r²SCAN": 0.03, "PBEsol": 0.041, "PBEsol on the mesh": 0.042}, "spin_in_its_sphere_in_HSE06": {"s": 0.04, "p": -0.015, "d": 0.002}, "isotropic_a_MHz": {"HSE06": 1370, "DD-PBE0": 1241, "r²SCAN": 1270, "PBEsol": 1048, "PBEsol on the mesh": 1039}, "axial_b_MHz": {"HSE06": 17.0, "DD-PBE0": 13.1, "r²SCAN": 17.7, "PBEsol": 8.6, "PBEsol on the mesh": 8.57}, "principal_values_in_HSE06_MHz": [1404, 1353, 1353], "axis_of_b_in_HSE06": "0.58 0.58 -0.58"}, {"nucleus": "²⁷Al", "count": 1, "role": "the defect's own", "place_Å": "-0.74 -0.74 0.74", "from_the_nearest_atom_with_the_most_spin_Å": 4.04, "neighbours": "3 Si at 2.41 Å and 1 Se at 2.55 Å", "spin_on_each_atom": {"HSE06": 0.024, "DD-PBE0": 0.024, "r²SCAN": 0.022, "PBEsol": 0.024, "PBEsol on the mesh": 0.023}, "spin_in_its_sphere_in_HSE06": {"p": 0.005}, "isotropic_a_MHz": {"HSE06": 1.8, "DD-PBE0": 2.18, "r²SCAN": 5.33, "PBEsol": 3.53, "PBEsol on the mesh": 3.46}, "axial_b_MHz": {"HSE06": 1.99, "DD-PBE0": 2.1, "r²SCAN": 1.96, "PBEsol": 2.09, "PBEsol on the mesh": 1.97}, "principal_values_in_HSE06_MHz": [5.78, -0.19, -0.19], "axis_of_b_in_HSE06": "0.58 0.58 -0.58", "quadrupole_coupling_eQVzz/h_MHz": {"HSE06": 19.3, "DD-PBE0": 18.7, "r²SCAN": 18.8, "PBEsol": 18.1, "PBEsol on the mesh": 17.6}, "η_in_HSE06": 0.0}, {"nucleus": "²⁹Si", "count": 3, "role": "the one with the most spin in HSE06", "place_Å": "-0.82 2.12 -2.12", "neighbours": "3 Si at 2.34 Å and 1 Se at 2.50 Å", "spin_on_each_atom": {"HSE06": 0.12, "DD-PBE0": 0.112, "r²SCAN": 0.122, "PBEsol": 0.095, "PBEsol on the mesh": 0.096}, "spin_in_its_sphere_in_HSE06": {"s": 0.004, "p": 0.04, "d": 0.001}, "isotropic_a_MHz": {"HSE06": -29.5, "r²SCAN": -38.5, "PBEsol": -19.1, "PBEsol on the mesh": -25.7}, "axial_b_MHz": {"HSE06": -12.8, "DD-PBE0": -12.1, "r²SCAN": -13.3, "PBEsol": -10.3, "PBEsol on the mesh": -10.4}, "principal_values_in_HSE06_MHz": [-55.1, -16.7, -16.5], "axis_of_b_in_HSE06": "0.59 -0.57 0.57"}, {"nucleus": "²⁹Si", "count": 6, "place_Å": "0.66 6.11 4.79", "from_the_nearest_atom_with_the_most_spin_Å": 5.81, "neighbours": "4 Si at 2.35 to 2.36 Å", "spin_on_each_atom": {"HSE06": 0.008, "DD-PBE0": 0.008, "r²SCAN": 0.009, "PBEsol": 0.008, "PBEsol on the mesh": 0.009}, "spin_in_its_sphere_in_HSE06": {"s": 0.002, "p": 0.002}, "isotropic_a_MHz": {"HSE06": -18.8, "DD-PBE0": -18.6, "r²SCAN": -18.6, "PBEsol": -19.4, "PBEsol on the mesh": -15.9}, "axial_b_MHz": {"HSE06": -0.55, "DD-PBE0": -0.53, "r²SCAN": -0.58, "PBEsol": -0.45, "PBEsol on the mesh": -0.55}, "principal_values_in_HSE06_MHz": [-19.9, -18.4, -18.1], "axis_of_b_in_HSE06": "0.76 -0.47 -0.44"}, {"nucleus": "²⁹Si", "count": 6, "place_Å": "2.02 4.75 3.43", "from_the_nearest_atom_with_the_most_spin_Å": 3.7, "neighbours": "4 Si at 2.36 Å", "spin_on_each_atom": {"HSE06": 0.014, "DD-PBE0": 0.013, "r²SCAN": 0.013, "PBEsol": 0.013, "PBEsol on the mesh": 0.012}, "spin_in_its_sphere_in_HSE06": {"s": 0.002, "p": 0.001, "d": 0.001}, "isotropic_a_MHz": {"HSE06": -16.6, "DD-PBE0": -15.5, "r²SCAN": -16.2, "PBEsol": -13.8, "PBEsol on the mesh": -11.6}, "axial_b_MHz": {"HSE06": -0.83, "DD-PBE0": -0.78, "r²SCAN": -0.87, "PBEsol": -0.66, "PBEsol on the mesh": -0.56}, "principal_values_in_HSE06_MHz": [-18.2, -16.2, -15.2], "axis_of_b_in_HSE06": "0.91 0.18 0.37"}, {"nucleus": "²⁹Si", "count": 3, "place_Å": "6.11 6.11 -0.66", "from_the_nearest_atom_with_the_most_spin_Å": 5.83, "neighbours": "4 Si at 2.35 to 2.36 Å", "spin_on_each_atom": {"HSE06": 0.004, "DD-PBE0": 0.004, "r²SCAN": 0.005, "PBEsol": 0.004, "PBEsol on the mesh": 0.005}, "spin_in_its_sphere_in_HSE06": {"s": 0.002, "p": 0.001}, "isotropic_a_MHz": {"HSE06": -16.2, "DD-PBE0": -16.5, "r²SCAN": -16.1, "PBEsol": -18.1, "PBEsol on the mesh": -14.1}, "axial_b_MHz": {"HSE06": -0.28, "DD-PBE0": -0.28, "r²SCAN": -0.3, "PBEsol": -0.26, "PBEsol on the mesh": -0.28}, "principal_values_in_HSE06_MHz": [-16.7, -16.0, -15.9], "axis_of_b_in_HSE06": "0.64 0.64 -0.41"}, {"nucleus": "²⁹Si", "count": 3, "place_Å": "4.75 -0.71 0.71", "from_the_nearest_atom_with_the_most_spin_Å": 3.86, "neighbours": "4 Si at 2.36 Å", "spin_on_each_atom": {"HSE06": 0.009, "DD-PBE0": 0.008, "r²SCAN": 0.009, "PBEsol": 0.009, "PBEsol on the mesh": 0.009}, "spin_in_its_sphere_in_HSE06": {"s": 0.001, "p": 0.001}, "isotropic_a_MHz": {"HSE06": -11.9, "DD-PBE0": -10.7, "r²SCAN": -12.2, "PBEsol": -9.27, "PBEsol on the mesh": -9.68}, "axial_b_MHz": {"HSE06": -0.67, "DD-PBE0": -0.64, "r²SCAN": -0.77, "PBEsol": -0.6, "PBEsol on the mesh": -0.65}, "principal_values_in_HSE06_MHz": [-13.2, -11.3, -11.1], "axis_of_b_in_HSE06": "0.78 0.45 -0.45"}, {"nucleus": "²⁹Si", "count": 3, "place_Å": "0.65 6.11 -0.65", "from_the_nearest_atom_with_the_most_spin_Å": 4.5, "neighbours": "4 Si at 2.36 Å", "spin_on_each_atom": {"HSE06": 0.001, "DD-PBE0": 0.001, "r²SCAN": 0.001, "PBEsol": 0.002, "PBEsol on the mesh": 0.002}, "spin_in_its_sphere_in_HSE06": {"s": 0.001}, "isotropic_a_MHz": {"HSE06": -8.7, "DD-PBE0": -9.42, "r²SCAN": -9.02, "PBEsol": -12.1, "PBEsol on the mesh": -10.1}, "axial_b_MHz": {"HSE06": 0.06, "DD-PBE0": 0.05, "r²SCAN": 0.08, "PBEsol": 0.04, "PBEsol on the mesh": 0.05}, "principal_values_in_HSE06_MHz": [-8.8, -8.73, -8.57], "axis_of_b_in_HSE06": "0.71 0.05 -0.71"}], "agreement_between_methods": {"about": "Each is against HSE06. The overlap is 1 − Σ|s − s′|/Σ(|s| + |s′|) over all atoms, and is 1 where their spins are the same. The counts and the mean are over the shells above that have a principal value of 5 MHz or more in HSE06, and the mean is of the changes' sizes, in the principal value whose axis lies nearest to that of HSE06's largest.", "DD-PBE0": {"overlap_of_the_atoms'_spins": 0.97, "shells_with_the_same_sign_of_a": "8 of 8", "same_strongest_shell": true, "mean_change_in_the_largest_principal_value_percent": 7}, "r²SCAN": {"overlap_of_the_atoms'_spins": 0.97, "shells_with_the_same_sign_of_a": "8 of 8", "same_strongest_shell": true, "mean_change_in_the_largest_principal_value_percent": 12}, "PBEsol": {"overlap_of_the_atoms'_spins": 0.92, "shells_with_the_same_sign_of_a": "8 of 8", "same_strongest_shell": true, "mean_change_in_the_largest_principal_value_percent": 22}}, "host_crystal": {"space_group": "Fd-3m", "primitive_cell_Å": ["0.0000 2.7221 -2.7221", "-2.7221 -2.7221 0.0000", "0.0000 2.7221 2.7221"], "supercell_matrix": [[-3, -6, -3], [-3, 0, 3], [-3, 0, -3]], "nearest_image_Å": 16.3}, "run_times": ["a rough start in PBEsol or PBEsol+U, an HSE06 relaxation, and the couplings in HSE06 and then in the three other methods, and in PBEsol on a mesh, in VASP (216 atoms): 3,590 s on 32 vCPUs (AMD EPYC)."]}